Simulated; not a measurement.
{"formula": "Sr3Rh3Ga8", "space_group": "Immm", "property": "electric field gradients and quadrupole couplings", "method": {"name": "r²SCAN", "program": "dft", "known_error": "In our tests on 74 crystals, 83 quadrupole couplings of various elements lay typically 10% from the measured ones, and within 25% four times in five, though small ones can be far off."}, "notes": ["The gradients are for atoms at rest. Vzz is the tensor's principal value of largest size. A coupling is the size of eQVzz/h, for the isotope's tabulated quadrupole moment Q (Stone, IAEA, INDC(NDS)-0833, 2021). A site's number counts its element's sites in the structure's order."], "caution": "Some of these results are doubtful; see the notes after them.", "structure": {"cell": {"a": 4.295, "b": 10.178, "c": 12.728}, "sites": [["Sr", "2a", 0, 0, 0], ["Sr", "4i", 0, 0, 0.3199], ["Rh", "2d", 0.5, 0, 0.5], ["Rh", "4h", 0, 0.2239, 0.5], ["Ga", "8l", 0, 0.2911, 0.114], ["Ga", "8l", 0, 0.3465, 0.3278]], "relaxed_in": "r²SCAN", "starting_structure": "a calculated one from the Alexandria database"}, "values": {"sites": {"Sr1": {"Vzz_1e21_V_per_m2": -4.57, "asymmetry": 0.27, "isotope": "87Sr", "quadrupole_coupling_size_MHz": 33.7, "highest_NQR_line_MHz": 5.59}, "Sr2": {"Vzz_1e21_V_per_m2": -2.26, "asymmetry": 0.79, "isotope": "87Sr", "quadrupole_coupling_size_MHz": 16.6, "highest_NQR_line_MHz": 2.63}, "Rh1": {"Vzz_1e21_V_per_m2": 2.49, "asymmetry": 0.11}, "Rh2": {"Vzz_1e21_V_per_m2": -4.25, "asymmetry": 0.68}, "Ga1": {"Vzz_1e21_V_per_m2": -4.14, "asymmetry": 0.66, "Vzz_axis": "along a", "isotope": "69Ga", "quadrupole_coupling_size_MHz": 17.1, "highest_NQR_line_MHz": 9.16}, "Ga2": {"Vzz_1e21_V_per_m2": -9.66, "asymmetry": 0.36, "Vzz_axis": "towards a neighbouring Rh", "isotope": "69Ga", "quadrupole_coupling_size_MHz": 39.9, "highest_NQR_line_MHz": 20.4}}}, "ground_state": {"method": "r²SCAN", "program": "dft", "energy_above_hull_meV_per_atom": 114, "magnetic_order": "none"}, "notes_on_the_results": {"notes": ["By Löwdin's projections, Ga1's p orbital along the axis of Vzz holds 0.76 electrons, and the two across it 0.71 each on average; Ga2's p orbital along the axis of Vzz holds 0.77 electrons, and the two across it 0.63 each on average. These counts move charge from anions to cations, so they compare only between sites with like neighbours, and to about 0.03 electron. In our tests an imbalance of under 0.2 electron followed the gradient poorly.", "At Sr1, Sr2, Rh1 and Rh2, a coarser mesh of k-points may change the gradient by up to a quarter, or by 0.04 × 10²¹ V/m² where it is small."]}, "run_times": {"this_property": ["r²SCAN single point with electric field gradients, 2 runs (14 atoms): 11 s (324 k-points) and 31 s (675 k-points) on 16 vCPUs (Intel Xeon).", "r²SCAN single point (14 atoms, 324 k-points): 28 s on 16 vCPUs (Intel Xeon).", "Together these used 19 vCPU-minutes."]}}